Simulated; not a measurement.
{"formula": "DyMoO4Cl", "space_group": "C2/m", "property": "point defect", "of": {"defect": "Mn on Mo's site"}, "method": {"name": "HSE06 supercell at one k-point, with the atoms held where r²SCAN left them after a search in PBEsol, and corrected for its size", "program": "VASP 6.6.1, with our DFT code for the band gap and the permittivities, our DFT code for the search for higher spins, and pydefect 0.10.1 for the correction", "known_error": "Twelve levels of V to Ni in five semiconductors, none an oxide or halide, lay 0.2 eV too near the valence band on average and up to 0.75."}, "notes": ["Charges from +1 to −3 were calculated, in a supercell of 56 atoms whose images lie 9.9 Å apart. There, at one mean-value k-point, away from Γ, VASP relaxed 27 defect structures with PBEsol, and then, with r²SCAN, the best at each charge that the defect held. A relaxation stops, often at its first step in the second functional, once it is predicted to gain under 4 meV more in the first or 8 meV in the second, and that gain is counted. One that runs out of steps may have up to 50 meV left. The size correction (after Kumagai and Oba) uses a static permittivity of 8.2 to 9.9 by axis.", "Only the nearest neighbours are listed, so longer bonds may be left out.", "The remaining notes are on the crystal's structure and ground state.", "Dy is calculated as trivalent, with its 4f electrons held in the core, so their moment and levels are left out. Its PAW file is pslibrary's, regenerated with an added f projector that was set by agreement with VASP.", "The gap in r²SCAN is usually too narrow, but the 4f levels that are left out, above all Pr's and Tb's, can really lie inside a wide gap, and make the real one narrower still."], "caution": "Some of these results are doubtful; see the notes after them.", "structure": {"cell": {"a": 10.223, "b": 7.224, "c": 6.82, "beta": 107.25}, "sites": [["Dy", "4i", 0.2229, 0, 0.1105], ["Mo", "4i", 0.3625, 0, 0.7315], ["O", "4i", 0.2953, 0, 0.4654], ["O", "4i", 0.4584, 0, 0.2007], ["O", "8j", 0.1997, 0.3106, 0.1529], ["Cl", "4i", 0.0092, 0, 0.7636]], "relaxed_in": "r²SCAN", "starting_structure": "a calculated one from the Materials Project"}, "values": {"host_band_gap_eV": 3.8, "stable_charges": [1, 0, -1, -2, -3], "further_charges_may_be_stable": true, "transition_levels": [{"charges": "+1/0", "above_valence_band_eV": 0.21, "below_conduction_band_eV": 3.59}, {"charges": "0/-1", "above_valence_band_eV": 1.13, "below_conduction_band_eV": 2.67}, {"charges": "-1/-2", "above_valence_band_eV": 2.95, "below_conduction_band_eV": 0.85}, {"charges": "-2/-3", "above_valence_band_eV": null, "below_conduction_band_eV": null}]}, "ground_state": {"method": "r²SCAN", "program": "our DFT code", "energy_above_hull_meV_per_atom": 0, "magnetic_order_without_4f_moments": "none"}, "notes_on_the_results": {"notes": ["VASP then ran HSE06 on six of the defect's structures and on the perfect cell, with the atoms held. Those are the states that were stable in r²SCAN or might become so, with any other spin that lay lowest in PBEsol but that neither of the two could hold, and the hybrid hasn't tested any other charge. The valence-band top is the perfect cell's highest level, moved by r²SCAN's step from its k-point to the true top, and the gap of 3.8 eV is HSE06's by our DFT code. The 4f electrons of Dy are held in the core, so any band edge, level or trapping that they would bring is left out.", "As the Fermi level rises through the gap, the defect's charge goes from +1 to 0, then −1, then −2, then −3. (+1/0) lies 0.21 eV above the valence-band top and 3.59 eV below the conduction-band bottom. (0/−1) lies 1.13 eV above the valence-band top and 2.67 eV below the conduction-band bottom. (−1/−2) lies 2.95 eV above the valence-band top and 0.85 eV below the conduction-band bottom.", "At a charge of +1, it has 4 O at 1.59 to 1.63 Å, where Mo had 4 O at 1.74 to 1.79 Å. At a charge of 0, with one unpaired electron and 79% of the atoms' spin on one Mn, it has 4 O at 1.62 to 1.70 Å, where Mo had 4 O at 1.74 to 1.79 Å. At a charge of −1, with two unpaired electrons and 93% of the atoms' spin on one Mn, it has 4 O at 1.66 to 1.75 Å, where Mo had 4 O at 1.74 to 1.79 Å. At a charge of −2, with three unpaired electrons and 95% of the atoms' spin on one Mn, it has 4 O at 1.74 to 1.81 Å, where Mo had 4 O at 1.74 to 1.79 Å. At a charge of −3, with four unpaired electrons and 95% of the atoms' spin on one Mn, it has 4 O at 1.81 to 1.96 Å, where Mo had 4 O at 1.74 to 1.79 Å.", "Where a closed shell's last filled and first empty orbitals lay close in energy and were at least partly localised, our DFT code relaxed it in r²SCAN both without spin and as a triplet. For the charge of +1, where they lay 0.47 eV apart, the triplet puts a hole into the valence band, and so isn't counted as a state of the defect; its total energy is 0.49 eV higher than the closed shell's. Our DFT code then ran HSE06 on both spins, each held at its own structure in r²SCAN. In HSE06 the triplet at +1 puts a carrier into a band. At the closed shell's structure instead, the triplet puts a carrier into a band. No state with opposed spins and no net moment was sought.", "At a charge of −3 the run of a structure that isn't among the stable ones in r²SCAN didn't finish soundly, and is left out.", "At a charge of −3, HSE06 leaves a force of 0.9 eV/Å, net of any in the perfect cell, on an atom, so that state might gain up to some tenths of an eV by relaxing.", "Where Mn has a partly filled d or f shell, its levels are less sure, since its structures and spins come from semilocal functionals, and a hybrid too can misplace such a shell. At a charge of −3 a state with two unpaired electrons lay lowest in PBEsol, but had some of its charge in a band. So the one that was kept, with four unpaired electrons, may be an excited state, and that charge more stable than it seems. That near the conduction-band bottom, and at so high a charge, (−2/−3) may not lie in the gap at all, given the error of the correction for the cell's size.", "In the study in r²SCAN, the last hole at a charge of +1 is bound hardly more deeply, if at all, than one that traps itself in the perfect crystal, which gains 0.85 eV with its self-interaction avoided. So it may belong or pass to the host, and that charge may not be stable. In the study in r²SCAN, the last electron at a charge of −2 and −3 is bound hardly more deeply, if at all, than one that traps itself in the perfect crystal, which gains 0.74 eV with its self-interaction avoided. So it may belong or pass to the host, and those charges may not be stable. In such a compound of Mo, HSE06's gap may be too wide as well as too narrow, and the levels' depths err with it.", "At one or more charges, the potentials at the distant atoms, on which the correction for the supercell's size is aligned, disagree among themselves. So that correction is unusually uncertain there, and the values that it's likeliest to spoil aren't given."]}, "run_times": {"this_property": ["Our DFT code, r²SCAN single point (14 atoms, 48 k-points): 18 s on 4 vCPUs (Intel Xeon).", "Our DFT code, HSE06 single point with band energies (14 atoms, 48 k-points, bands at 5 k-points): 2.0 min on 16 vCPUs (Intel Xeon).", "Our DFT code, r²SCAN single point with band energies (14 atoms, 84 k-points, bands at 4 k-points): 22 s on 4 vCPUs (Intel Xeon).", "Our DFT code, r²SCAN DFPT Γ-point phonons, permittivity and Born charges with their ground state (14 atoms, 48 k-points): 9.4 min on 16 vCPUs (Intel Xeon).", "pydefect, finite-size charge corrections, 36 runs: 2 to 3 s each on 4 vCPUs, summing to 80 s.", "Our DFT code, r²SCAN relaxation of a supercell's atoms, to compare its spins, 2 runs (56 atoms, 1 k-point): 99 s (3 steps) and 7.8 min (spin-polarised, 5 steps) on 4 vCPUs (Intel Xeon).", "Our DFT code, HSE06 single point of a supercell, to compare its spins, 3 runs (56 atoms, 1 k-point): from 1.7 min to 16 min (spin-polarised) on 4 vCPUs (Intel Xeon), summing to 26 min.", "Its runs, timed or not, include those on the perfect crystal, and the semilocal search for the defect's structures."]}}